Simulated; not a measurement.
{"formula": "Mg2Hf4Zr", "space_group": "Cmmm", "property": "plasma frequency and Fermi velocity", "method": {"name": "r²SCAN", "program": "The DFT code and BoltzTraP2 26.3.1", "known_error": "In our tests on 28 metals, its plasma frequencies missed the measured ones by 13% in the median and were mostly too high, most of all in the magnets Fe and FeSn, at 1.7 and 2.6 times the measured."}, "notes": ["BoltzTraP2 interpolated the bands from 572 irreducible k-points. The sums over the Fermi surface are at 300 K, without spin–orbit coupling. The plasma frequency is Drude's, unscreened. All electrons are taken to have one mean free path λ, which isn't calculated. Correlations that make electrons heavier are left out."], "structure": {"cell": {"a": 3.116, "b": 33.495, "c": 3.102}, "sites": [["Mg", "4i", 0, 0.2085, 0], ["Hf", "4i", 0, 0.071, 0], ["Hf", "4j", 0, 0.3647, 0.5], ["Zr", "2c", 0.5, 0, 0.5]], "relaxed_in": "r²SCAN", "starting_structure": "a calculated one from the Alexandria database"}, "values": {"plasma_frequency_eV": 3.41, "rms_fermi_velocity_1e5_m_per_s": 3.65, "resistivity_times_mean_free_path_1e-16_ohm_m2": 17.2, "lowest_plasma_frequency_eV": 2.56, "highest_plasma_frequency_eV": 3.88, "resistivity_times_mean_free_path_along_best_axis_1e-16_ohm_m2": 13.2, "resistivity_times_mean_free_path_along_worst_axis_1e-16_ohm_m2": 33.1}, "ground_state": {"method": "r²SCAN", "program": "dft", "energy_above_hull_meV_per_atom": 89, "magnetic_order": "none"}, "notes_on_the_results": {"notes": ["The plasma frequency is 3.88 eV along c, 3.65 along a and 2.56 along b, with a root mean square of 3.41. On their own k-mesh, these sums have 0.77 states per eV and atom at the Fermi level.", "The resistivity times λ is 13.2 × 10⁻¹⁶ Ω m² along c, 14.6 along a and 33.1 along b, with a harmonic mean of 17.2."]}, "run_times": {"this_property": ["r²SCAN single point with band energies (7 atoms, 308 k-points, bands at 96 k-points): 46 s on 4 vCPUs (Intel Xeon).", "r²SCAN single point with band energies, 4 runs (7 atoms, 308 k-points): from 14 s (bands at 320 k-points) to 28 s (bands at 263 k-points) on 16 vCPUs, summing to 80 s.", "BoltzTraP2, band interpolation and Boltzmann transport, 3 runs (7 atoms, 7 bands): from 3 s (96 irreducible k-points) to 6 s (572 irreducible k-points) on 4 vCPUs (AMD EPYC), summing to 13 s.", "Together these used 25 vCPU-minutes."]}}